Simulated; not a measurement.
{"series": "Permittivity and gap: rutile TiO₂ with 2 Sc for Ti and 1 O vacancy in 8 formula units, in the lowest arrangement found, as a (hkl) film clamped to the lattice of RuO₂", "what_changes": "the film's plane", "about": "These values are gathered from the members' own records, and the series may have further members that aren't given here. A pair of members is compared in the methods that have both. The methods disagree on it if two put it in opposite orders, each by more than any stated margin, and it's otherwise too close to tell if one is within that margin. Signs are counted likewise. A percentage is null where the mean size is within the margin. Agreement between methods doesn't show that they're right.", "quantities": [{"quantity": "1000 over the static permittivity normal to the film", "methods_and_checks": ["DFT in VASP at 0 K, in small ordered cells, from structures that the learned potential PET-MAD proposed. Each functional has its own relaxations. A ferroelectric cell's permittivity is that of one frozen domain. So a dopant or strain that makes it more polar can lower it here, and yet raise it at room temperature, by bringing the Curie point nearer. No such permittivity has a check against measurements. Of the checks against measurements that bear on such cells, r²SCAN+rVV10 passed 1 and missed 4, as the members' records say. It missed the check of changes with doping and alloying. A doped cell is one arrangement in one shape of cell, either of which can decide the sign of a change. Undoped rutile TiO₂ is much too soft here. Its permittivity in r²SCAN+rVV10 is about 270 along a and 440 along c, against a measured 90 and 167 at room temperature, and 115 and 251 at 4 K (Samara and Peercy). So it probably turns polar too readily with strain or dopants. In PBEsol even the stress-free crystal distorts, by its vibration at (½, ½, ¼), which the real one doesn't."], "members": [{"member": "(101)", "note": "As the cell repeats, its added Sc atoms form endless sheets of sites under 4.7 Å apart. By formal charges, its ions' shifts give a polarisation in µC/cm² of 7.1 in r²SCAN+rVV10, 7.7 in PBEsol and 6.1 in the LDA. Since the film keeps the shear of its dopants' order, lengths in its plane differ by up to 2.6% in r²SCAN+rVV10 from those of an unsheared film on that electrode, whose permittivity could differ by tens of percent. Its own record lists a doubt.", "r²SCAN+rVV10": 23.5, "PBEsol": 22.2, "LDA": 23.7}, {"member": "(110)", "note": "As the cell repeats, its added Sc atoms form endless sheets of sites under 4.7 Å apart. By formal charges, its ions' shifts give a polarisation in µC/cm² of 12 in r²SCAN+rVV10, 12.9 in PBEsol and 11.1 in the LDA. Since the film keeps the shear of its dopants' order, lengths in its plane differ by up to 3.1% in r²SCAN+rVV10 from those of an unsheared film on that electrode, whose permittivity could differ by tens of percent. Its own record lists a doubt.", "r²SCAN+rVV10": 56.0, "PBEsol": 54.4, "LDA": 52.1}], "agreement": {"margin": 0.6, "all methods": {"on_each_member's_sign": {"agree": 2, "disagree": 0}, "on_each_pair's_order": {"agree": 1, "disagree": 0}}, "PBEsol against r²SCAN+rVV10": {"on_each_member's_sign": {"agree": 2, "disagree": 0}, "on_each_pair's_order": {"agree": 1, "disagree": 0}, "mean_difference": -1.45, "mean_absolute_difference_as_percent_of_the_mean_size": 3.6, "mean_absolute_difference_in_changes_between_members_as_percent_of_their_mean_size": 0.9}, "LDA against r²SCAN+rVV10": {"on_each_member's_sign": {"agree": 2, "disagree": 0}, "on_each_pair's_order": {"agree": 1, "disagree": 0}, "mean_difference": -1.85, "mean_absolute_difference_as_percent_of_the_mean_size": 5.2, "mean_absolute_difference_in_changes_between_members_as_percent_of_their_mean_size": 12.6}}}, {"quantity": "1000 over the mean static permittivity", "methods_and_checks": ["DFT in VASP at 0 K, in small ordered cells, from structures that the learned potential PET-MAD proposed. Each functional has its own relaxations. A ferroelectric cell's permittivity is that of one frozen domain. So a dopant or strain that makes it more polar can lower it here, and yet raise it at room temperature, by bringing the Curie point nearer. No such permittivity has a check against measurements. Of the checks against measurements that bear on such cells, r²SCAN+rVV10 passed 1 and missed 4, as the members' records say. It missed the check of changes with doping and alloying. A doped cell is one arrangement in one shape of cell, either of which can decide the sign of a change. Undoped rutile TiO₂ is much too soft here. Its permittivity in r²SCAN+rVV10 is about 270 along a and 440 along c, against a measured 90 and 167 at room temperature, and 115 and 251 at 4 K (Samara and Peercy). So it probably turns polar too readily with strain or dopants. In PBEsol even the stress-free crystal distorts, by its vibration at (½, ½, ¼), which the real one doesn't."], "members": [{"member": "(101)", "note": "As the cell repeats, its added Sc atoms form endless sheets of sites under 4.7 Å apart. By formal charges, its ions' shifts give a polarisation in µC/cm² of 7.1 in r²SCAN+rVV10, 7.7 in PBEsol and 6.1 in the LDA. Since the film keeps the shear of its dopants' order, lengths in its plane differ by up to 2.6% in r²SCAN+rVV10 from those of an unsheared film on that electrode, whose permittivity could differ by tens of percent. Its own record lists a doubt.", "r²SCAN+rVV10": 27.2, "PBEsol": 26.2, "LDA": 27.0}, {"member": "(110)", "note": "As the cell repeats, its added Sc atoms form endless sheets of sites under 4.7 Å apart. By formal charges, its ions' shifts give a polarisation in µC/cm² of 12 in r²SCAN+rVV10, 12.9 in PBEsol and 11.1 in the LDA. Since the film keeps the shear of its dopants' order, lengths in its plane differ by up to 3.1% in r²SCAN+rVV10 from those of an unsheared film on that electrode, whose permittivity could differ by tens of percent. Its own record lists a doubt.", "r²SCAN+rVV10": 31.2, "PBEsol": 29.9, "LDA": 30.6}], "agreement": {"margin": 0.4, "all methods": {"on_each_member's_sign": {"agree": 2, "disagree": 0}, "on_each_pair's_order": {"agree": 1, "disagree": 0}}, "PBEsol against r²SCAN+rVV10": {"on_each_member's_sign": {"agree": 2, "disagree": 0}, "on_each_pair's_order": {"agree": 1, "disagree": 0}, "mean_difference": -1.15, "mean_absolute_difference_as_percent_of_the_mean_size": 3.9, "mean_absolute_difference_in_changes_between_members_as_percent_of_their_mean_size": 7.5}, "LDA against r²SCAN+rVV10": {"on_each_member's_sign": {"agree": 2, "disagree": 0}, "on_each_pair's_order": {"agree": 1, "disagree": 0}, "mean_difference": -0.4, "mean_absolute_difference_as_percent_of_the_mean_size": 1.4, "mean_absolute_difference_in_changes_between_members_as_percent_of_their_mean_size": 10.0}}}, {"quantity": "the permittivity between fields of ±1 MV/cm normal to the film", "methods_and_checks": ["DFT in VASP at 0 K, in small ordered cells, from structures that the learned potential PET-MAD proposed. Each functional has its own relaxations. Of the checks against measurements that bear on such cells, r²SCAN+rVV10 passed none and missed 1, as the members' records say. A doped cell is one arrangement in one shape of cell, either of which can decide the sign of a change."], "members": [{"member": "(101)", "note": "As the cell repeats, its added Sc atoms form endless sheets of sites under 4.7 Å apart. Since the film keeps the shear of its dopants' order, lengths in its plane differ by up to 2.6% in r²SCAN+rVV10 from those of an unsheared film on that electrode, whose permittivity could differ by tens of percent. Its own record lists a doubt.", "r²SCAN+rVV10": 42.5, "PBEsol": 44.9, "LDA": 42.2}, {"member": "(110)", "note": "As the cell repeats, its added Sc atoms form endless sheets of sites under 4.7 Å apart. Since the film keeps the shear of its dopants' order, lengths in its plane differ by up to 3.1% in r²SCAN+rVV10 from those of an unsheared film on that electrode, whose permittivity could differ by tens of percent. Its own record lists a doubt.", "r²SCAN+rVV10": 17.8, "PBEsol": 18.3, "LDA": 19.1}], "agreement": {"margin": 1.3, "all methods": {"on_each_member's_sign": {"agree": 2, "disagree": 0}, "on_each_pair's_order": {"agree": 1, "disagree": 0}}, "PBEsol against r²SCAN+rVV10": {"on_each_member's_sign": {"agree": 2, "disagree": 0}, "on_each_pair's_order": {"agree": 1, "disagree": 0}, "mean_difference": 1.45, "mean_absolute_difference_as_percent_of_the_mean_size": 4.8, "mean_absolute_difference_in_changes_between_members_as_percent_of_their_mean_size": 7.7}, "LDA against r²SCAN+rVV10": {"on_each_member's_sign": {"agree": 2, "disagree": 0}, "on_each_pair's_order": {"agree": 1, "disagree": 0}, "mean_difference": 0.5, "mean_absolute_difference_as_percent_of_the_mean_size": 2.7, "mean_absolute_difference_in_changes_between_members_as_percent_of_their_mean_size": 6.5}}}, {"quantity": "the gap, in eV", "methods_and_checks": ["DFT in VASP at 0 K, in small ordered cells, from structures that the learned potential PET-MAD proposed. Each functional has its own relaxations, but for the hybrids and any G₀W₀, which are on the r²SCAN+rVV10 structures. Of the checks against measurements that bear on such cells, HSE06 passed 1 and missed none, as the members' records say. A doped cell is one arrangement in one shape of cell, either of which can decide the sign of a change."], "members": [{"member": "(101)", "note": "As the cell repeats, its added Sc atoms form endless sheets of sites under 4.7 Å apart. Since the film keeps the shear of its dopants' order, lengths in its plane differ by up to 2.6% in r²SCAN+rVV10 from those of an unsheared film on that electrode, whose permittivity could differ by tens of percent. Its own record lists a doubt.", "r²SCAN+rVV10": 2.7, "PBEsol": 2.33, "LDA": 2.28, "HSE06": 3.96, "dielectric-dependent hybrid": 3.88}, {"member": "(110)", "note": "As the cell repeats, its added Sc atoms form endless sheets of sites under 4.7 Å apart. Since the film keeps the shear of its dopants' order, lengths in its plane differ by up to 3.1% in r²SCAN+rVV10 from those of an unsheared film on that electrode, whose permittivity could differ by tens of percent. Its own record lists a doubt.", "r²SCAN+rVV10": 2.91, "PBEsol": 2.53, "LDA": 2.44, "HSE06": 4.17, "dielectric-dependent hybrid": 4.15}], "agreement": {"margin": 0.02, "all methods": {"on_each_member's_sign": {"agree": 2, "disagree": 0}, "on_each_pair's_order": {"agree": 1, "disagree": 0}}, "PBEsol against r²SCAN+rVV10": {"on_each_member's_sign": {"agree": 2, "disagree": 0}, "on_each_pair's_order": {"agree": 1, "disagree": 0}, "mean_difference": -0.375, "mean_absolute_difference_as_percent_of_the_mean_size": 13.4, "mean_absolute_difference_in_changes_between_members_as_percent_of_their_mean_size": 4.8}, "LDA against r²SCAN+rVV10": {"on_each_member's_sign": {"agree": 2, "disagree": 0}, "on_each_pair's_order": {"agree": 1, "disagree": 0}, "mean_difference": -0.445, "mean_absolute_difference_as_percent_of_the_mean_size": 15.9, "mean_absolute_difference_in_changes_between_members_as_percent_of_their_mean_size": 23.8}, "HSE06 against r²SCAN+rVV10": {"on_each_member's_sign": {"agree": 2, "disagree": 0}, "on_each_pair's_order": {"agree": 1, "disagree": 0}, "mean_difference": 1.26, "mean_absolute_difference_as_percent_of_the_mean_size": 44.9, "mean_absolute_difference_in_changes_between_members_as_percent_of_their_mean_size": 0.0}, "dielectric-dependent hybrid against r²SCAN+rVV10": {"on_each_member's_sign": {"agree": 2, "disagree": 0}, "on_each_pair's_order": {"agree": 1, "disagree": 0}, "mean_difference": 1.21, "mean_absolute_difference_as_percent_of_the_mean_size": 43.1, "mean_absolute_difference_in_changes_between_members_as_percent_of_their_mean_size": 28.6}}}]}